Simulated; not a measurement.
{"formula": "Am2Se2S", "space_group": "Cmcm", "property": "magnetic ground state among collinear orders", "method": {"name": "r²SCAN+rVV10", "program": "dft", "known_error": "On compounds of Ce, Yb and the actinides in our tests, it told rightly whether a magnet has a net moment or is an antiferromagnet in 29 of 41, and gave moments to 30 of 43 that have no magnetic order."}, "notes": ["The moments are spins alone, and a site's is that within a sphere whose radius is about 0.4 of its atom's shortest bond.", "A label such as Am1 counts that element's sites, in the structure's order.", "The values with spin–orbit coupling rest on a further run, with no atom moved and the spins started along c. All the others leave it out.", "The polarisation is averaged over about 0.1 eV.", "Nearly all the compounds of Am from which the hull is built are copies of like elements' compounds, so a missing competing phase is likelier than usual.", "A partly filled 5f shell has several states in r²SCAN, and a calculation can end in one that is up to 0.1 eV per atom above the lowest, with another gap and another ranking of the magnetic orders. In our tests against measurement, r²SCAN bound trivalent americium too weakly, by about 0.8 eV for each Am atom, and tetravalent by 0.4. So it can make americium divalent where it really isn't.", "The moments on americium are the spins alone, without the orbital moment. In trivalent americium, the usual kind, the orbital moment cancels the spin, so americium may really have no moment.", "The fillings of the 5f orbitals in these states weren't compared, so some of the difference between them may not be a coupling of the spins.", "r²SCAN+rVV10 can give a metal moments that are too large, or that the real one lacks, and can choose the wrong order."], "caution": "Some of these results are doubtful; see the notes after them.", "structure": {"cell": {"a": 4.068, "b": 13.208, "c": 9.539}, "sites": [["Am", "4a", 0, 0, 0], ["Am", "4c", 0, 0.2631, 0.25], ["Se", "8f", 0, 0.3534, 0.5676], ["S", "4c", 0, 0.9053, 0.25]], "relaxed_in": "r²SCAN+rVV10", "starting_structure": "a guess, made by putting other elements into another crystal's structure, with its cell estimated from like compounds, by learned potentials and a fit to DFT's volumes"}, "values": {"magnetic_order": "ferromagnetic", "kind_of_order_is_decided_in_this_method": true, "net_moment_μB_per_formula_unit": 12.0, "magnetisation_T": 1.09, "site_moments_μB": {"Am1": 5.79, "Am2": 6.01, "Se": -0.22, "S": -0.18}, "spin_polarisation_at_fermi_level_percent": 100, "whole_band_gap_of_the_insulating_spin_eV": 2.0, "with_spin_orbit": {"sizes_of_spin_moments_μB": {"Am": {"from": 5.59, "to": 5.78}, "Se": 0.18, "S": 0.15}, "net_spin_moment_μB_per_formula_unit": 11.71}, "without_it_on_the_same_k_points": {"sizes_of_spin_moments_μB": {"Am": {"from": 5.79, "to": 6.01}, "Se": 0.22, "S": 0.18}, "net_spin_moment_μB_per_formula_unit": 12.0}, "list_of_orders": [{"order": "parallel spins", "energy_meV_per_magnetic_atom": 0}, {"order": "spins opposed in 1/4 of the Am1–Am2 pairs at 4.21 Å, 1/4 at 4.43 Å, 1/4 at 5.86 Å and half of the Am1–Am1 pairs at 6.91 Å", "energy_meV_per_magnetic_atom": 48}, {"order": "spins opposed in none of the Am1–Am2 pairs at 4.21 Å, all at 4.43 Å, none at 5.86 Å and all of the Am1–Am1 pairs at 6.91 Å", "energy_meV_per_magnetic_atom": 75}, {"order": "spins opposed in all of the Am1–Am2 pairs at 4.21 Å, none at 4.43 Å, all at 5.86 Å and all of the Am1–Am1 pairs at 6.91 Å", "energy_meV_per_magnetic_atom": 81}]}, "ground_state": {"method": "r²SCAN+rVV10", "program": "dft", "energy_above_hull_meV_per_atom": 64}, "notes_on_the_results": {"notes": ["By their coarse meshes of k-points, the list's energies can be several meV off.", "The pairs that Se bridges at over 140° are Am–Se–Am at 5.86 Å (158°).", "This is the lowest state found from 11 collinear starts. The list's distances and energies, per Am, are from rougher runs with fewer k-points, on the structure relaxed from parallel spins. With the two compared states relaxed and with the full k-points, the best other state of short period (spins opposed in none of the Am1–Am2 pairs at 4.21 Å, all at 4.43 Å, none at 5.86 Å and all of Am1–Am1 at 6.91 Å) lies 72 meV per Am higher. An order that turns over less often, as with two layers up and two down, or unevenly, as with one spin in four, lies closer to parallel spins, at +48 meV per Am in the rougher runs, but isn't counted as the best other state. The list leaves out further states, from +77 up.", "It is a half-metal, with its gap in the minority spin. r²SCAN puts the filled 5f levels of americium too high and the empty ones too low, which can close a gap, and then makes its magnetic order and spin polarisation unreliable.", "Spin–orbit coupling takes the ground state's density of states at the Fermi level from 0.86 to 1.21 per eV per atom. So large a change may come from a sharp peak, and is then unreliable."]}}